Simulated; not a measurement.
{"formula": "TeSe5", "space_group": "C2", "property": "point defect", "of": {"defect": "As on Se's site", "site": ["Se", "2b", 0, 0.9516, 0.5]}, "method": {"name": "r²SCAN+rVV10 supercell at one k-point, searched from several starting structures in PBEsol, corrected for its size, and set against HSE06's band edges", "program": "VASP 6.6.1, with our DFT code for the band edges and the permittivity, and pydefect 0.10.1 for the correction", "known_error": "Twenty-four acceptors' levels were 0.26 eV from measured ones on average, and mostly too deep; formation energies were 0.5 eV off for Schottky and Frenkel pairs, nearly all in halides, and a like calculation of neutral oxygen vacancies was 0.8 eV off."}, "notes": ["Charges from +1 to −1 were calculated, in a supercell of 48 atoms whose images lie 11.4 Å apart. There, at one mean-value k-point, away from Γ, VASP relaxed eleven defect structures with PBEsol, and then, with r²SCAN+rVV10, the best at each charge that the defect held. A relaxation stops, often at its first step in the second functional, once it is predicted to gain under 4 meV more in the first or 8 meV in the second, and that gain is counted. One that runs out of steps may have up to 50 meV left. The size correction (after Kumagai and Oba) uses a static permittivity of 12.1 to 19.0 by axis. Of three sites it is on the one that is lowest at a charge of −1, by 0.09 and 0.20 eV in PBEsol. Its other charges were started only there, and on another site its levels may differ. Of the five sites that Se has, only three were calculated.", "The remaining notes are on the crystal's structure and ground state.", "Without spin–orbit coupling, a narrow gap in r²SCAN+rVV10 of a compound of Sb, Te, Hg or Tl can be too wide as well as too narrow."], "caution": "Some of these results are doubtful; see the notes after them.", "structure": {"cell": {"a": 7.542, "b": 4.278, "c": 10.382, "beta": 90.66}, "sites": [["Te", "2a", 0, 0, 0], ["Se", "2b", 0, 0.9516, 0.5], ["Se", "4c", 0.1146, 0.6126, 0.3391], ["Se", "4c", 0.1149, 0.6164, 0.824]], "relaxed_in": "r²SCAN+rVV10", "starting_structure": "a calculated one, made by putting other elements into a structure from the Materials Project or the Crystallography Open Database and relaxing it with the learned potential PET-OMat"}, "values": {"host_band_gap_eV": 1.38, "stable_charges": [1, -1], "transition_levels": [{"charges": "+1/-1", "above_valence_band_eV": null, "below_conduction_band_eV": null}], "formation_energy_with_fermi_level_at_valence_band_top_eV": {"+1": null, "-1": 1.21}, "formation_energy_with_fermi_level_in_mid_gap_eV": 0.52, "growth_for_these_energies": {"favours_the_defect": "most", "chemical_potentials_from_elements_at_0_K_eV": {"As": -0.34, "Se": 0.0}, "in_equilibrium_with": ["elemental Se", "solid As₂Se₃ from the Materials Project"]}}, "ground_state": {"method": "r²SCAN+rVV10", "program": "our DFT code", "energy_above_hull_meV_per_atom": 1, "magnetic_order": "none"}, "notes_on_the_results": {"notes": ["Aligned by the mean electrostatic potential, HSE06's valence-band top lies 0.20 eV below r²SCAN+rVV10's, and its conduction-band bottom 0.27 eV above r²SCAN+rVV10's, whose gap is 0.90 eV with the supercell's settings. These values leave out spin–orbit coupling, which narrows the ground state's gap by 0.03 eV. Unless it is said below, a deep level stays put while those edges move, so its depth changes by that edge's shift.", "At a charge of −1, it has 4 Se at 2.44 to 2.90 Å, where Se had 2 Se at 2.38 Å. At a charge of +1, it has 3 Se at 2.44 to 2.48 Å, where Se had 2 Se at 2.38 Å, and 2 Se atoms have moved 0.8 Å off their sites.", "These energies put the crystal 1 meV per atom above its competing phases of other formulas, which is within the functional's error, so it is taken as level with them, which narrows the chemical potentials' range or fixes them.", "These numbers aren't settled, and are only for information. With the Fermi level at the valence-band top, the formation energy came out at 0.48 eV at a charge of +1. Counted from the valence-band top, the runs put the level (+1/−1) at 0.36 eV.", "With the Fermi level less than 0.17 eV below the conduction-band bottom its energy is below zero, so it would form until it had pushed the Fermi level back.", "The energy at a charge of +1 and the levels beside it aren't settled, since they turn on whether one of its orbitals shifts with a band edge from r²SCAN to HSE06. Only the nearest neighbours are listed, so longer bonds may be left out.", "The remaining notes are on the crystal's structure and ground state.", "The crystal's relaxation began in space group P1 with 6 atoms in the primitive cell, and ended within 0.03 Å of the higher symmetry of space group C2."]}, "run_times": {"this_property": ["Our DFT code, r²SCAN single point, 2 runs (6 atoms): 14 s (60 k-points) and 28 s (252 k-points) on 4 vCPUs (Intel Xeon).", "Our DFT code, r²SCAN single point with band energies, 5 runs (6 atoms): from 8 s (60 k-points, bands at 15 k-points) to 53 s (60 k-points, bands at 166 k-points) on 4 vCPUs, summing to 2.1 min.", "Our DFT code, HSE06 single point with band energies (6 atoms, 96 k-points, bands at 7 k-points): 2.3 min on 16 vCPUs (Intel Xeon).", "Our DFT code, r²SCAN DFPT Γ-point phonons, permittivity and Born charges with their ground state (6 atoms, 168 k-points, 1,014-point k-mesh for the density and further k-points of its own for the field's response): 5.0 min on 16 vCPUs (Intel Xeon).", "pydefect, finite-size charge corrections, 10 runs: 2 to 3 s each on 4 vCPUs (AMD EPYC), summing to 26 s.", "Its runs, timed or not, include those on the perfect crystal, and any on an element, but not those behind its hull of competing phases."]}}